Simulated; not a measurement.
{"formula": "Rh4PdAl5", "space_group": "P4/mmm", "property": "electric field gradients and quadrupole couplings", "method": {"name": "r²SCAN", "program": "our DFT code", "known_error": "In our tests on 74 crystals, 83 quadrupole couplings of various elements lay typically 10% from the measured ones, and within 25% four times in five, though small ones can be far off."}, "notes": ["The gradients are for atoms at rest. Vzz is the tensor's principal value of largest size. A coupling is the size of eQVzz/h, for the isotope's tabulated quadrupole moment Q (Stone, IAEA, INDC(NDS)-0833, 2021). A site's number counts its element's sites in the structure's order.", "The gradient at Pd is what is left of large parts that cancel. In our repeats of gradients over 0.3 × 10²¹ V/m² that passed our other checks, our DFT code's and VASP's sizes differed by over a quarter at 3 of 36 sites of Pd and 12 of 55 of Pt."], "caution": "Some of these results are doubtful; see the notes after them.", "structure": {"cell": {"a": 2.951, "c": 15.418}, "sites": [["Rh", "2g", 0, 0, 0.2058], ["Rh", "2g", 0, 0, 0.4025], ["Pd", "1a", 0, 0, 0], ["Al", "1d", 0.5, 0.5, 0.5], ["Al", "2h", 0.5, 0.5, 0.1061], ["Al", "2h", 0.5, 0.5, 0.3035]], "relaxed_in": "r²SCAN", "starting_structure": "a calculated one from the Alexandria database"}, "values": {"sites": {"Rh1": {"Vzz_1e21_V_per_m2": 1.45, "asymmetry": 0.0}, "Rh2": {"Vzz_1e21_V_per_m2": 1.2, "asymmetry": 0.0}, "Pd": {"Vzz_1e21_V_per_m2": 0.7, "asymmetry": 0.0, "isotope": "105Pd", "quadrupole_coupling_size_MHz": 11.2, "highest_NQR_line_MHz": 3.35}, "Al1": {"Vzz_1e21_V_per_m2": -0.04}, "Al2": {"Vzz_1e21_V_per_m2": -0.38, "asymmetry": 0.0, "Vzz_axis": "along c", "isotope": "27Al", "quadrupole_coupling_size_MHz": 1.36, "highest_NQR_line_MHz": 0.407}, "Al3": {"Vzz_1e21_V_per_m2": -0.11, "asymmetry": 0.0, "Vzz_axis": "along c", "isotope": "27Al", "quadrupole_coupling_size_MHz": 0.406, "highest_NQR_line_MHz": 0.122}}}, "ground_state": {"method": "r²SCAN", "program": "our DFT code", "energy_above_hull_meV_per_atom": 19, "magnetic_order": "none"}, "notes_on_the_results": {"notes": ["At Al1, a coarser mesh of k-points changes the gradient by 28%.", "At Al3, a coarser mesh of k-points changes the gradient by 7%.", "By Löwdin's projections, Al1's p orbital along the axis of Vzz holds 0.73 electrons, and the two across it 0.72 each on average; Al2's p orbital along the axis of Vzz holds 0.77 electrons, and the two across it 0.73 each on average; Al3's p orbital along the axis of Vzz holds 0.73 electrons, and the two across it 0.72 each on average. These counts move charge from anions to cations, so they compare only between sites with like neighbours, and to about 0.03 electron. In our tests an imbalance of under 0.2 electron followed the gradient poorly.", "At Rh1, Rh2 and Pd, a coarser mesh of k-points may change the gradient by up to a quarter, or by 0.04 × 10²¹ V/m² where it is small.", "At Al1 the asymmetry comes out as 0.00, with Vzz along c, and 27Al's coupling and highest NQR line as 0.135 and 0.041 MHz. Only Vzz is given as a value, and it shows only that the gradient is near zero, since in a metal so small a one may be mostly the k-mesh's noise."]}, "run_times": {"this_property": ["Our DFT code, r²SCAN single point with electric field gradients (10 atoms, 3,136 k-points): 15 s on 16 vCPUs (AMD EPYC).", "Our DFT code, r²SCAN single point with electric field gradients (10 atoms, 1,350 k-points): 23 s on 4 vCPUs (AMD EPYC).", "Our DFT code, r²SCAN single point (10 atoms, 676 k-points): 19 s on 4 vCPUs (AMD EPYC).", "Together these used 6.8 vCPU-minutes."]}}